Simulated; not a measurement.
{"material": "amorphous SiO₂/largely crystalline HfO₂ with an oxide layer of 75% Sc and 25% In", "family": "dipole layers between amorphous silica and largely crystalline hafnia", "design": {"dopant": "Sc", "codopant": "In", "share": 25}, "added_cations_1e14_per_cm2": {"In": 1.81, "Sc": 5.44}, "method": "Learned potentials made this structure. NEP89 quenched the two films, and PET-MAD relaxed them, and then, with every mass set to 25 u, melted the middle of the stack at 5000 K, held it at 3200 K for 4.5 ps, cooled it to 1400 K in 9 ps and then to 100 K, and relaxed it. r²SCAN at 500 eV (PAW, Γ point, dipole correction) then relaxed it for up to 12 steps, towards 0.12 eV/Å. Atoms tagged 0 stayed where the potentials put them, and those tagged 2 moved as one body. The undoped stacks' and crystalline oxides' values were calculated beforehand in the DFT code, with the same PAW files. A threshold shift is the vacuum step of a blank, which is the same stack with a layer of HfO₂, less this stack's.", "check_against_measurements": "This method missed its check: for six elements, differences between mean shifts were 0.32 V off, where 0.25 was allowed and predicting no change gives 0.44. That supports a large change's direction, and not its size. The other quantities are unchecked. No measured shift was compared for In. Measured with Sc alone, in other stacks: −0.05 V for a whole film of its oxide, with fixed charge taken out (Adachi et al., ECS Transactions 11(4), 157, 2007).", "limits": "There is no silicon channel, gate metal or fixed charge, and the layer was put at the interface by hand. The potentials have no explicit long-range electrostatics. PET-MAD's energies favour large dipoles more than r²SCAN's do, so it probably exaggerates differences between layers. The slab's free faces can set its gap. The melt's height is fixed by an assumed volume for each oxide, which the added thickness mostly repeats.", "note": "This is one small glass. Its step scatters from glass to glass by 0.6 to 1.2 V, depending on the layer, so only the mean of many is a prediction. A state's shares are as the DFT code divides it among the atoms, and another division would give other shares.", "zero_of_the_shifts": "The blank only adds HfO₂ to HfO₂, which should shift nothing, yet its vacuum step lies 0.26 ± 0.05 V from that of the stack with no layer, for an unknown cause. So the zero of these shifts is unsure by about that much, and those from the blank were mostly more negative than the measured ones. This layer's mean shift is negative from the blank and positive from the stack with no layer, so the calculation doesn't show which way it moves a threshold.", "threshold_shift_of_all_cells_V": {"mean": -0.006, "standard_error": 0.071, "cells": 124, "mean_from_the_stack_with_no_layer": 0.261}, "r2SCAN": {"vacuum_step_hafnia_less_silica_eV": -1.676, "slab_gap_eV": 3.437, "highest_filled_state_shares": {"Si": 0.03, "O": 0.94, "Hf": 0.0, "Sc": 0.02, "In": 0.0}, "lowest_empty_state_shares": {"Si": 0.01, "O": 0.46, "Hf": 0.06, "Sc": 0.02, "In": 0.45}, "threshold_shift_V": 0.257, "largest_force_left_eV_per_angstrom": 0.111, "dopants": {"In": {"effective_coordination_number": 4.31, "oxygen_bond_angstrom": 2.096, "share_of_its_oxygens_on_Si": 0.56, "share_of_its_oxygens_on_Hf": 0.44}, "Sc": {"effective_coordination_number": 4.84, "oxygen_bond_angstrom": 2.067, "share_of_its_oxygens_on_Si": 0.38, "share_of_its_oxygens_on_Hf": 0.58}}, "Si_O_Si_bridges": 42, "oxygens_on_one_Si": 12, "O_O_bonds": 0}, "structure_from_the_learned_potentials": {"cell_angstrom": [10.5, 10.5, 29.0], "elements": "Si O O Si Si Si Si O O Si Si O Si O O O O O O Si O O Si O O O O Si O Si O Si O O O O O O Si O O O Si O Si O Si Si O Si O Si Si O O Si O O O O O O O Si O Si O O O O O O O O O Hf Hf Hf O O O Hf O Hf O Hf O Hf Hf Hf O O O Hf O O Hf Hf O O Hf Hf O O O Hf O O Hf O O Hf O O O O O Hf Hf O O Hf O O Hf O O Hf Hf O O O O O O O O O O O Hf O O O O Sc O O O O O In Sc Sc In O Sc O O O Sc O Sc O", "tags": "00011000001101010111011001100101111101110100111110001101111001001010101012121222221222212211211211212121112211121121212211221222211121121121112211111111111111111111", "positions_angstrom": [[0.76, 0.581, 5.964], [4.452, 4.374, 8.129], [8.65, 3.185, 6.852], [4.672, 4.706, 11.991], [9.56, 4.722, 10.625], [4.683, 7.5, 6.663], [5.706, 1.906, 6.056], [0.191, 9.733, 6.67], [2.17, 0.05, 5.311], [8.631, 1.666, 6.263], [5.934, 7.089, 10.575], [4.338, 7.319, 10.333], [9.533, 9.768, 7.813], [5.262, 10.064, 14.082], [4.379, 6.017, 6.05], [3.172, 1.52, 12.504], [1.183, 1.844, 6.889], [10.14, 10.016, 9.273], [8.234, 2.354, 12.602], [9.384, 1.824, 15.06], [5.341, 3.475, 5.791], [5.768, 10.142, 9.32], [4.297, 8.935, 14.707], [3.704, 10.429, 7.566], [3.813, 7.754, 8.019], [4.191, 9.893, 11.378], [8.014, 4.527, 10.981], [9.352, 4.511, 7.456], [2.787, 3.875, 6.153], [2.855, 6.662, 13.327], [4.206, 8.718, 5.672], [9.844, 2.289, 12.35], [10.258, 6.207, 10.809], [5.739, 5.122, 16.285], [10.468, 2.204, 13.854], [6.508, 0.693, 11.634], [7.197, 1.58, 5.513], [6.447, 8.479, 11.272], [3.23, 4.344, 9.213], [5.799, 5.828, 11.582], [8.646, 0.603, 7.506], [3.853, 4.166, 10.675], [1.56, 3.396, 7.1], [2.054, 3.38, 8.645], [3.082, 7.255, 9.334], [10.373, 3.583, 11.511], [0.821, 7.428, 11.018], [3.24, 0.7, 11.136], [1.687, 7.984, 9.722], [7.62, 7.162, 7.812], [9.89, 1.242, 5.27], [4.726, 0.668, 8.596], [5.761, 9.918, 10.954], [5.526, 3.446, 12.489], [8.622, 8.436, 7.808], [0.286, 10.225, 10.732], [6.937, 6.84, 9.292], [3.958, 1.439, 9.814], [4.047, 7.73, 13.658], [9.582, 4.357, 9.052], [0.354, 4.46, 6.821], [0.093, 8.796, 11.514], [4.675, 0.869, 5.336], [4.265, 4.461, 6.505], [10.353, 1.578, 16.365], [3.661, 10.243, 5.941], [2.503, 5.769, 9.148], [8.454, 5.859, 7.227], [2.001, 6.952, 11.997], [5.608, 1.663, 7.673], [10.044, 0.908, 11.529], [6.298, 7.531, 6.924], [5.586, 3.131, 18.013], [6.522, 1.549, 23.728], [2.742, 8.562, 19.817], [5.084, 1.548, 22.202], [4.234, 1.491, 18.521], [10.34, 5.043, 22.198], [6.196, 10.297, 21.915], [8.967, 5.042, 23.666], [3.67, 6.803, 21.722], [10.334, 1.547, 22.199], [1.795, 6.71, 14.51], [5.082, 8.549, 22.207], [3.668, 10.301, 21.719], [7.67, 10.296, 23.3], [8.929, 3.288, 21.714], [1.604, 6.826, 19.732], [7.672, 6.796, 23.3], [7.673, 3.293, 23.298], [2.99, 10.312, 17.943], [2.796, 5.155, 19.531], [3.711, 8.553, 23.68], [1.337, 6.604, 16.389], [5.53, 4.962, 20.103], [8.922, 6.798, 21.715], [1.607, 10.279, 19.79], [6.989, 10.212, 19.609], [1.27, 8.548, 23.727], [7.962, 5.244, 19.357], [2.42, 6.798, 23.304], [6.908, 3.364, 19.595], [6.205, 3.296, 21.906], [7.883, 1.55, 19.821], [0.424, 10.412, 18.188], [1.794, 3.383, 19.835], [0.956, 3.295, 21.907], [6.528, 5.044, 23.727], [9.5, 1.545, 18.446], [8.372, 7.436, 16.916], [5.436, 8.585, 20.104], [2.421, 3.296, 23.301], [4.899, 8.318, 16.125], [2.8, 4.981, 16.382], [0.949, 6.798, 21.914], [3.076, 3.161, 18.085], [0.947, 10.299, 21.913], [6.76, 6.745, 19.852], [2.417, 10.299, 23.304], [8.963, 8.548, 23.67], [5.528, 10.312, 18.201], [4.229, 8.611, 18.376], [3.712, 1.548, 23.676], [3.678, 3.294, 21.718], [4.118, 5.031, 17.841], [6.197, 6.799, 21.916], [1.276, 5.045, 23.727], [10.334, 8.548, 22.2], [5.088, 5.045, 22.203], [0.494, 3.193, 18.301], [7.934, 8.351, 19.498], [0.196, 8.596, 20.046], [8.919, 10.298, 21.713], [0.326, 5.001, 20.13], [5.406, 1.614, 20.108], [6.523, 8.547, 23.73], [0.158, 1.496, 20.146], [0.197, 6.749, 18.289], [1.27, 1.551, 23.728], [0.557, 8.56, 16.472], [9.595, 8.611, 18.041], [2.7, 1.508, 19.89], [3.716, 5.047, 23.672], [8.962, 1.542, 23.672], [8.4, 10.339, 18.06], [1.507, 10.448, 16.37], [8.58, 0.454, 14.745], [2.468, 1.752, 15.748], [0.166, 4.966, 16.417], [5.588, 2.028, 15.046], [2.852, 7.054, 17.825], [6.886, 0.889, 13.738], [9.706, 4.862, 18.257], [1.535, 3.357, 16.502], [6.519, 7.003, 16.394], [8.351, 3.038, 15.295], [3.794, 1.23, 14.356], [1.818, 0.185, 10.596], [8.297, 3.205, 17.979], [5.46, 6.839, 18.268], [6.935, 2.941, 11.294], [2.954, 9.796, 15.029], [6.647, 3.306, 16.161], [3.626, 5.249, 13.096]]}, "structure_after_r2SCAN": {"cell_angstrom": [10.5, 10.5, 29.0], "elements": "Si O O Si Si Si Si O O Si Si O Si O O O O O O Si O O Si O O O O Si O Si O Si O O O O O O Si O O O Si O Si O Si Si O Si O Si Si O O Si O O O O O O O Si O Si O O O O O O O O O Hf Hf Hf O O O Hf O Hf O Hf O Hf Hf Hf O O O Hf O O Hf Hf O O Hf Hf O O O Hf O O Hf O O Hf O O O O O Hf Hf O O Hf O O Hf O O Hf Hf O O O O O O O O O O O Hf O O O O Sc O O O O O In Sc Sc In O Sc O O O Sc O Sc O", "tags": "00011000001101010111011001100101111101110100111110001101111001001010101012121222221222212211211211212121112211121121212211221222211121121121112211111111111111111111", "positions_angstrom": [[0.76, 0.581, 5.964], [4.452, 4.374, 8.129], [8.65, 3.185, 6.852], [4.719, 4.664, 11.967], [9.581, 4.709, 10.629], [4.683, 7.5, 6.663], [5.706, 1.906, 6.056], [0.191, 9.733, 6.67], [2.17, 0.05, 5.311], [8.631, 1.666, 6.263], [5.95, 7.074, 10.569], [4.355, 7.313, 10.34], [9.533, 9.768, 7.813], [5.376, 9.979, 14.105], [4.379, 6.017, 6.05], [3.226, 1.488, 12.543], [1.183, 1.844, 6.889], [10.169, 10.01, 9.263], [8.299, 2.326, 12.64], [9.511, 1.706, 15.051], [5.341, 3.475, 5.791], [5.772, 10.138, 9.315], [4.404, 8.842, 14.711], [3.704, 10.429, 7.566], [3.813, 7.754, 8.019], [4.243, 9.887, 11.401], [8.041, 4.476, 10.997], [9.352, 4.511, 7.456], [2.787, 3.875, 6.153], [2.915, 6.622, 13.322], [4.206, 8.718, 5.672], [9.904, 2.277, 12.349], [10.278, 6.194, 10.824], [5.85, 4.997, 16.34], [10.567, 2.132, 13.836], [6.577, 0.657, 11.638], [7.197, 1.58, 5.513], [6.477, 8.459, 11.263], [3.24, 4.328, 9.217], [5.83, 5.804, 11.563], [8.646, 0.603, 7.506], [3.888, 4.119, 10.663], [1.56, 3.396, 7.1], [2.054, 3.38, 8.645], [3.097, 7.246, 9.34], [10.411, 3.591, 11.527], [0.836, 7.421, 11.04], [3.278, 0.682, 11.164], [1.708, 7.971, 9.747], [7.62, 7.162, 7.812], [9.89, 1.242, 5.27], [4.726, 0.668, 8.596], [5.801, 9.904, 10.946], [5.576, 3.413, 12.484], [8.622, 8.436, 7.808], [0.314, 10.212, 10.723], [6.949, 6.825, 9.288], [3.971, 1.425, 9.83], [4.126, 7.675, 13.629], [9.582, 4.357, 9.052], [0.354, 4.46, 6.821], [0.099, 8.794, 11.517], [4.675, 0.869, 5.336], [4.265, 4.461, 6.505], [10.487, 1.454, 16.352], [3.661, 10.243, 5.941], [2.521, 5.758, 9.181], [8.454, 5.859, 7.227], [2.002, 6.962, 12.044], [5.608, 1.663, 7.673], [10.075, 0.924, 11.482], [6.298, 7.531, 6.924], [5.706, 2.966, 18.018], [6.623, 1.406, 23.752], [2.848, 8.425, 19.862], [5.185, 1.404, 22.227], [4.328, 1.351, 18.537], [10.44, 4.9, 22.222], [6.297, 10.153, 21.94], [9.068, 4.899, 23.691], [3.771, 6.66, 21.747], [10.435, 1.404, 22.224], [1.919, 6.624, 14.561], [5.182, 8.406, 22.232], [3.769, 10.158, 21.744], [7.77, 10.153, 23.324], [9.029, 3.144, 21.739], [1.711, 6.693, 19.768], [7.773, 6.652, 23.325], [7.774, 3.149, 23.322], [3.094, 10.16, 17.98], [2.897, 5.034, 19.583], [3.812, 8.41, 23.704], [1.462, 6.465, 16.429], [5.633, 4.822, 20.116], [9.023, 6.654, 21.74], [1.702, 10.14, 19.81], [7.099, 10.074, 19.631], [1.371, 8.405, 23.752], [8.063, 5.107, 19.383], [2.52, 6.654, 23.329], [7.01, 3.222, 19.606], [6.306, 3.153, 21.931], [7.989, 1.414, 19.839], [0.533, 10.296, 18.198], [1.91, 3.254, 19.872], [1.057, 3.152, 21.932], [6.629, 4.9, 23.752], [9.61, 1.409, 18.463], [8.478, 7.322, 16.932], [5.545, 8.443, 20.136], [2.522, 3.152, 23.326], [4.988, 8.201, 16.122], [2.919, 4.845, 16.428], [1.049, 6.654, 21.938], [3.204, 3.057, 18.155], [1.047, 10.155, 21.938], [6.871, 6.612, 19.876], [2.518, 10.155, 23.328], [9.064, 8.404, 23.695], [5.639, 10.172, 18.228], [4.332, 8.475, 18.414], [3.813, 1.405, 23.701], [3.778, 3.151, 21.743], [4.243, 4.903, 17.876], [6.298, 6.655, 21.941], [1.376, 4.902, 23.752], [10.434, 8.405, 22.224], [5.189, 4.902, 22.228], [0.611, 3.046, 18.332], [8.045, 8.214, 19.532], [0.299, 8.469, 20.072], [9.02, 10.155, 21.738], [0.427, 4.854, 20.161], [5.498, 1.48, 20.128], [6.624, 8.403, 23.755], [0.247, 1.346, 20.174], [0.302, 6.609, 18.325], [1.371, 1.408, 23.753], [0.691, 8.426, 16.522], [9.707, 8.47, 18.052], [2.799, 1.365, 19.909], [3.817, 4.903, 23.697], [9.063, 1.399, 23.697], [8.513, 10.2, 18.095], [1.632, 10.319, 16.394], [8.718, 0.334, 14.713], [2.649, 1.626, 15.85], [0.289, 4.832, 16.459], [5.709, 1.937, 15.037], [2.97, 6.915, 17.872], [7.003, 0.798, 13.744], [9.815, 4.722, 18.287], [1.659, 3.224, 16.548], [6.617, 6.898, 16.39], [8.472, 2.9, 15.326], [3.91, 1.138, 14.375], [1.856, 0.152, 10.635], [8.412, 3.074, 18.008], [5.584, 6.727, 18.282], [6.996, 2.874, 11.316], [3.067, 9.708, 15.04], [6.76, 3.184, 16.181], [3.661, 5.205, 13.058]]}, "run_times": ["melt and quench of 2 cells with the learned potential PET-MAD, 64 runs (164 atoms): 2,433 to 5,319 s each on 4 vCPUs (AMD EPYC, Intel Xeon).", "r²SCAN relaxation, 126 runs (164 atoms): 102 to 1,076 s each on 16 vCPUs (AMD EPYC, Intel Xeon).", "HSE06 single point, 4 runs (164 atoms): 652 to 1,494 s each on 16 vCPUs (AMD EPYC, Intel Xeon)."]}